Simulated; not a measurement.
{"material": "amorphous Si₀.₉Ge₀.₁O₂ on Si", "family": "amorphous insulators on silicon, germanium and other cubic channels", "design": {"channel": "Si", "host": "Si", "guest": "Ge", "share": 0.1, "nitrogen": 0}, "what": "one periodic stack of amorphous Si₀.₉Ge₀.₁O₂ and Si(001), with two interfaces", "formula": "Ge4O100Si126", "method": "A stack is periodic, with two abrupt interfaces on Si(001), and has no native oxide, interlayer, hydrogen or fixed charge. The insulator has just enough extra anions to take the electrons of the faces' cut bonds. The insulator was melted and quenched between the faces by the learned potential PET-MAD, with every mass set to 25 u, under restraints that keep the channel whole, its back bonds free of anions, the anions apart and the film unpolarised. Then r²SCAN relaxed it for up to about eight steps at one k-point, with the channel's inner planes held, and lined up the two sides by the potentials at their atoms. The insulator's edges are medians over 6 cells of the glass alone, which PET-MAD quenched and r²SCAN relaxed. They are from PBE0 with 1/ε∞ of exact exchange, in one snapshot of PET-MAD's zero-point and 300 K vibrations. The channel's edges are HSE06's at r²SCAN's lattice, with the valence edge raised as spin–orbit coupling raises r²SCAN's. The code is our DFT code, but for the channel's lattice and spin–orbit shift and the glass's ε∞, which are VASP's.", "check_against_measurements": {"summary": "This method failed its check, against internal photoemission from one group on 12 channels and photoemission from seven groups on silicon. Between channels, a change in the insulator's conduction edge over the channel's valence edge was 0.68 eV off (root mean square), where 0.5 was allowed and predicting no change gives 0.70. A change of insulator was 0.69 eV off for electrons, against 0.64, and 0.87 for holes, against 0.92. Without silica, both were about twice as far off as predicting no change. Against internal photoemission, the conduction edges of insulators other than silica lay 0.5 eV too low on silicon, on average, and 0.5 eV too high on germanium. Barriers for holes were 0.7 eV too high on average, and Al₂O₃'s and HfO₂'s on silicon 0.9 to 2.3 eV too high. Nine of the alloy channels weren't compared, SiGe among them. The channel's gap, which the barrier for electrons subtracts, is unchecked, as are the density, the permittivity and the bonds.", "properties": {}}, "caveats": ["The potential feels no long-range field, and it sets where the ions near the interface end up, and so the interface's dipole. Melting eight pairs again in r²SCAN moved their mean barriers by up to 0.7 eV, and the standard errors leave that out.", "A stack has a gap if r²SCAN gives it over 0.3 eV at its one k-point. The others are averaged in, and the mean is unsound if they are the majority.", "By our own rule, a cell is partly crystallised if its cations' strongest Bragg peak is over half a perfect crystal's. Glassy ones have 0.15 to 0.4 of it, and some lie between.", "The hybrid's gaps of these glasses can miss those of real films by about 2 eV either way. Silica's is 9.9 eV against a measured 8.9 (Afanas'ev and Stesmans, 2000)."], "against_photoemission": "This very pair wasn't compared. In the check's SiO₂ on Si, the insulator's conduction edge over the channel's valence edge is 0.11 eV below the median of 3 series of measurements (whose values span 0.2 eV), and the barrier for holes is 1.13 eV above the median of 5 series of measurements (whose values span 0.5 eV). This design may miss by another amount.", "this_stack": {"electron_barrier_ev": null, "hole_barrier_ev": null, "r2scan_gap_at_one_k_point_ev": 0.086}, "mean_of_all_stacks": {"electron_barrier_ev": null, "hole_barrier_ev": null, "percent_with_a_gap": 40.0}, "partly_crystallised": false, "strongest_bragg_peak_of_the_cations": 0.26, "mean_atom_of_the_channel_faces": {"bonds_to_insulator_anions": 2.125, "bonds_to_insulator_cations": 0.0, "bonds_along_the_face": 0.0, "share_with_under_four_bonds": 0.062}, "largest_force_left_ev_angstrom": 0.13, "quench_ps": 13.8, "structure_from_learned_potential": {"lattice_angstrom": [[10.88, 0.0, 0.0], [0.0, 10.88, 0.0], [0.0, 0.0, 31.87]], "sites_fractional": [["Si", 0.9531, 0.9755, 0.4302], ["Si", 0.2525, 0.3033, 0.4481], ["Si", 0.9649, 0.4773, 0.427], ["Si", 0.2819, 0.7826, 0.4265], ["Si", 0.448, 0.0038, 0.3992], ["Si", 0.77, 0.2571, 0.4231], ["Si", 0.5566, 0.5632, 0.4284], ["Si", 0.7059, 0.8153, 0.4403], ["Si", 0.1292, 0.3796, 0.3878], ["Si", 0.3429, 0.1704, 0.3822], ["Si", 0.1179, 0.8789, 0.3902], ["Si", 0.3873, 0.6345, 0.386], ["Si", 0.6248, 0.3835, 0.3881], ["Si", 0.878, 0.1211, 0.3811], ["Si", 0.6199, 0.8945, 0.3789], ["Si", 0.8896, 0.6105, 0.3781], ["Si", 0.0075, 0.252, 0.3424], ["Si", 0.2453, 0.0019, 0.3435], ["Si", 0.0055, 0.7549, 0.3425], ["Si", 0.2555, 0.5048, 0.3441], ["Si", 0.5012, 0.2583, 0.3424], ["Si", 0.7536, 0.0058, 0.3382], ["Si", 0.5028, 0.7529, 0.3398], ["Si", 0.7482, 0.4968, 0.3408], ["Si", 0.125, 0.125, 0.2987], ["Si", 0.375, 0.375, 0.2987], ["Si", 0.125, 0.625, 0.2987], ["Si", 0.375, 0.875, 0.2987], ["Si", 0.625, 0.125, 0.2987], ["Si", 0.875, 0.375, 0.2987], ["Si", 0.625, 0.625, 0.2987], ["Si", 0.875, 0.875, 0.2987], ["Si", 0.0, 0.0, 0.256], ["Si", 0.25, 0.25, 0.256], ["Si", 0.0, 0.5, 0.256], ["Si", 0.25, 0.75, 0.256], ["Si", 0.5, 0.0, 0.256], ["Si", 0.75, 0.25, 0.256], ["Si", 0.5, 0.5, 0.256], ["Si", 0.75, 0.75, 0.256], ["Si", 0.125, 0.375, 0.2134], ["Si", 0.375, 0.125, 0.2134], ["Si", 0.125, 0.875, 0.2134], ["Si", 0.375, 0.625, 0.2134], ["Si", 0.625, 0.375, 0.2134], ["Si", 0.875, 0.125, 0.2134], ["Si", 0.625, 0.875, 0.2134], ["Si", 0.875, 0.625, 0.2134], ["Si", 0.0, 0.25, 0.1707], ["Si", 0.25, 0.0, 0.1707], ["Si", 0.0, 0.75, 0.1707], ["Si", 0.25, 0.5, 0.1707], ["Si", 0.5, 0.25, 0.1707], ["Si", 0.75, 0.0, 0.1707], ["Si", 0.5, 0.75, 0.1707], ["Si", 0.75, 0.5, 0.1707], ["Si", 0.125, 0.125, 0.128], ["Si", 0.375, 0.375, 0.128], ["Si", 0.125, 0.625, 0.128], ["Si", 0.375, 0.875, 0.128], ["Si", 0.625, 0.125, 0.128], ["Si", 0.875, 0.375, 0.128], ["Si", 0.625, 0.625, 0.128], ["Si", 0.875, 0.875, 0.128], ["Si", 0.9974, 0.9975, 0.0867], ["Si", 0.2562, 0.2439, 0.0847], ["Si", 0.0034, 0.4925, 0.0845], ["Si", 0.2558, 0.7456, 0.0844], ["Si", 0.4996, 0.9962, 0.0836], ["Si", 0.7472, 0.2569, 0.0851], ["Si", 0.5068, 0.4947, 0.0834], ["Si", 0.7525, 0.7513, 0.0856], ["Si", 0.1326, 0.3647, 0.0421], ["Si", 0.3747, 0.118, 0.0386], ["Si", 0.1095, 0.8578, 0.0469], ["Si", 0.3817, 0.6172, 0.0413], ["Si", 0.6377, 0.3808, 0.0358], ["Si", 0.8676, 0.1219, 0.047], ["Si", 0.6331, 0.8763, 0.0417], ["Si", 0.8762, 0.6237, 0.0442], ["Si", 0.0177, 0.2121, 0.0074], ["Si", 0.2385, 0.0395, 0.9834], ["Si", 0.0254, 0.7136, 0.0017], ["Si", 0.2387, 0.5067, 0.9987], ["Si", 0.5256, 0.2259, 0.0001], ["Si", 0.7355, 0.0251, 0.999], ["Si", 0.526, 0.7322, 0.0024], ["Si", 0.7446, 0.5437, 0.9914], ["O", 0.6281, 0.2999, 0.9055], ["O", 0.902, 0.5168, 0.6592], ["O", 0.7711, 0.3088, 0.6221], ["O", 0.4, 0.3145, 0.4571], ["O", 0.0813, 0.6315, 0.7095], ["O", 0.4261, 0.8571, 0.51], ["Si", 0.0167, 0.7076, 0.7487], ["Si", 0.4217, 0.3642, 0.5904], ["Si", 0.5424, 0.1355, 0.7538], ["O", 0.627, 0.6334, 0.985], ["O", 0.1443, 0.7903, 0.8578], ["O", 0.2373, 0.957, 0.7111], ["O", 0.0186, 0.7021, 0.5756], ["Si", 0.676, 0.0075, 0.7886], ["O", 0.3472, 0.63, 0.8613], ["O", 0.8634, 0.3519, 0.8932], ["O", 0.1057, 0.4986, 0.5485], ["Si", 0.1284, 0.0876, 0.9012], ["O", 0.6277, 0.1224, 0.986], ["Ge", 0.1994, 0.1912, 0.6283], ["O", 0.1941, 0.0255, 0.8599], ["O", 0.7646, 0.6717, 0.8302], ["Si", 0.7872, 0.814, 0.8408], ["O", 0.5423, 0.2743, 0.5972], ["O", 0.9848, 0.7156, 0.9522], ["Si", 0.3051, 0.3417, 0.8479], ["O", 0.4239, 0.7303, 0.632], ["O", 0.5919, 0.2736, 0.7466], ["O", 0.0752, 0.2707, 0.7528], ["O", 0.0254, 0.075, 0.7074], ["O", 0.6408, 0.8416, 0.6414], ["O", 0.1391, 0.0539, 0.7792], ["O", 0.5366, 0.6566, 0.8123], ["O", 0.1041, 0.0873, 0.0001], ["O", 0.0491, 0.8523, 0.7466], ["O", 0.8112, 0.0653, 0.7946], ["Si", 0.5107, 0.8115, 0.6629], ["O", 0.6394, 0.0249, 0.7388], ["Si", 0.9493, 0.64, 0.6829], ["O", 0.2858, 0.6714, 0.9338], ["O", 0.3241, 0.5843, 0.6855], ["O", 0.4089, 0.1155, 0.7343], ["Si", 0.2787, 0.8227, 0.5213], ["O", 0.2109, 0.4157, 0.4793], ["Si", 0.3181, 0.5406, 0.9065], ["O", 0.6096, 0.9114, 0.5631], ["Si", 0.0828, 0.4339, 0.5045], ["O", 0.5324, 0.7312, 0.707], ["O", 0.9853, 0.1915, 0.825], ["O", 0.8145, 0.5491, 0.9454], ["Si", 0.3921, 0.691, 0.819], ["O", 0.2851, 0.9327, 0.5638], ["O", 0.6898, 0.0732, 0.6179], ["O", 0.67, 0.6668, 0.4345], ["O", 0.8513, 0.8617, 0.4381], ["O", 0.2096, 0.5956, 0.6167], ["Si", 0.5536, 0.9252, 0.5168], ["O", 0.1206, 0.2787, 0.6707], ["O", 0.8654, 0.3681, 0.4343], ["Si", 0.1036, 0.1907, 0.7949], ["Si", 0.4711, 0.3923, 0.4945], ["O", 0.7956, 0.8582, 0.8898], ["Si", 0.1476, 0.6262, 0.5714], ["O", 0.4713, 0.804, 0.9616], ["O", 0.9822, 0.0641, 0.4705], ["O", 0.2714, 0.4608, 0.9527], ["Si", 0.8448, 0.156, 0.8327], ["O", 0.0803, 0.2304, 0.8987], ["O", 0.9538, 0.7552, 0.6509], ["Si", 0.6198, 0.4172, 0.7395], ["Si", 0.2572, 0.8877, 0.857], ["O", 0.2925, 0.3093, 0.6042], ["Si", 0.8624, 0.9809, 0.9095], ["Si", 0.1099, 0.9825, 0.7356], ["Si", 0.6542, 0.1849, 0.5058], ["O", 0.3773, 0.9023, 0.4265], ["O", 0.2127, 0.2563, 0.8205], ["O", 0.3364, 0.6456, 0.7715], ["Ge", 0.4226, 0.6295, 0.7248], ["O", 0.0565, 0.9279, 0.597], ["O", 0.5545, 0.0731, 0.5049], ["Si", 0.0704, 0.159, 0.4967], ["O", 0.1914, 0.1774, 0.4663], ["Si", 0.3347, 0.8082, 0.9418], ["Si", 0.9479, 0.593, 0.9248], ["Si", 0.9632, 0.8135, 0.6041], ["Si", 0.6952, 0.9274, 0.6041], ["Si", 0.9864, 0.3287, 0.9204], ["O", 0.8227, 0.0918, 0.8782], ["O", 0.1347, 0.8843, 0.5141], ["O", 0.7272, 0.1907, 0.5498], ["O", 0.4507, 0.9388, 0.6768], ["Si", 0.0296, 0.2262, 0.706], ["O", 0.4806, 0.4775, 0.7352], ["O", 0.9284, 0.8354, 0.8264], ["O", 0.6517, 0.8636, 0.4838], ["O", 0.411, 0.3986, 0.5401], ["O", 0.808, 0.987, 0.9566], ["O", 0.1332, 0.613, 0.0025], ["O", 0.4372, 0.4949, 0.6153], ["O", 0.2629, 0.7436, 0.4734], ["O", 0.6687, 0.4806, 0.8575], ["Ge", 0.3126, 0.414, 0.7604], ["O", 0.2584, 0.6947, 0.548], ["O", 0.6867, 0.4358, 0.6951], ["O", 0.1009, 0.1049, 0.5422], ["O", 0.2376, 0.0941, 0.9362], ["O", 0.0319, 0.4692, 0.9294], ["O", 0.6797, 0.8813, 0.8142], ["O", 0.3403, 0.8837, 0.8989], ["O", 0.326, 0.1357, 0.6596], ["O", 0.8902, 0.2772, 0.6997], ["O", 0.5989, 0.3203, 0.499], ["O", 0.9522, 0.2643, 0.9649], ["O", 0.2356, 0.4433, 0.8759], ["Si", 0.1429, 0.9676, 0.5574], ["O", 0.8292, 0.8708, 0.5927], ["O", 0.0178, 0.2979, 0.5054], ["Si", 0.6797, 0.2121, 0.5983], ["O", 0.4592, 0.4798, 0.91], ["O", 0.75, 0.27, 0.8309], ["Si", 0.7273, 0.3525, 0.8725], ["O", 0.2506, 0.8891, 0.9759], ["O", 0.3497, 0.8381, 0.8198], ["O", 0.3983, 0.2654, 0.878], ["O", 0.3872, 0.4037, 0.8098], ["O", 0.505, 0.5262, 0.4747], ["O", 0.4553, 0.2759, 0.9589], ["Si", 0.3481, 0.6006, 0.6352], ["Ge", 0.8159, 0.3829, 0.6681], ["O", 0.7395, 0.1707, 0.4639], ["O", 0.9648, 0.6369, 0.8764], ["O", 0.8788, 0.6834, 0.7273], ["Si", 0.484, 0.3332, 0.9131], ["O", 0.5608, 0.0971, 0.8035], ["O", 0.0455, 0.6537, 0.7954], ["Si", 0.6591, 0.5744, 0.8187], ["Si", 0.3534, 0.0361, 0.6945], ["Si", 0.0234, 0.7255, 0.8399], ["O", 0.0021, 0.5237, 0.4736], ["O", 0.6854, 0.4943, 0.7764], ["O", 0.0124, 0.9954, 0.9126]]}, "structure_after_r2scan": {"lattice_angstrom": [[10.88, 0.0, 0.0], [0.0, 10.88, 0.0], [0.0, 0.0, 31.87]], "sites_fractional": [["Si", 0.948, 0.9747, 0.4312], ["Si", 0.2359, 0.3124, 0.4511], ["Si", 0.9548, 0.4784, 0.4291], ["Si", 0.2773, 0.7832, 0.428], ["Si", 0.4436, 0.0042, 0.4025], ["Si", 0.7638, 0.2553, 0.4237], ["Si", 0.5525, 0.5621, 0.4284], ["Si", 0.6994, 0.8142, 0.4411], ["Si", 0.1266, 0.3816, 0.3885], ["Si", 0.3397, 0.17, 0.3823], ["Si", 0.1145, 0.8786, 0.3912], ["Si", 0.3839, 0.6364, 0.3871], ["Si", 0.621, 0.3826, 0.3884], ["Si", 0.8742, 0.1203, 0.3821], ["Si", 0.6158, 0.8955, 0.3796], ["Si", 0.8837, 0.6142, 0.3799], ["Si", 0.0059, 0.2505, 0.3432], ["Si", 0.2441, 0.0003, 0.3438], ["Si", 0.0044, 0.7543, 0.3429], ["Si", 0.2551, 0.5047, 0.3444], ["Si", 0.4997, 0.2565, 0.3423], ["Si", 0.7522, 0.0045, 0.3386], ["Si", 0.5007, 0.7523, 0.3402], ["Si", 0.7469, 0.4955, 0.3413], ["Si", 0.125, 0.125, 0.2987], ["Si", 0.375, 0.375, 0.2987], ["Si", 0.125, 0.625, 0.2987], ["Si", 0.375, 0.875, 0.2987], ["Si", 0.625, 0.125, 0.2987], ["Si", 0.875, 0.375, 0.2987], ["Si", 0.625, 0.625, 0.2987], ["Si", 0.875, 0.875, 0.2987], ["Si", 0.0, 0.0, 0.256], ["Si", 0.25, 0.25, 0.256], ["Si", 0.0, 0.5, 0.256], ["Si", 0.25, 0.75, 0.256], ["Si", 0.5, 0.0, 0.256], ["Si", 0.75, 0.25, 0.256], ["Si", 0.5, 0.5, 0.256], ["Si", 0.75, 0.75, 0.256], ["Si", 0.125, 0.375, 0.2134], ["Si", 0.375, 0.125, 0.2134], ["Si", 0.125, 0.875, 0.2134], ["Si", 0.375, 0.625, 0.2134], ["Si", 0.625, 0.375, 0.2134], ["Si", 0.875, 0.125, 0.2134], ["Si", 0.625, 0.875, 0.2134], ["Si", 0.875, 0.625, 0.2134], ["Si", 0.0, 0.25, 0.1707], ["Si", 0.25, 0.0, 0.1707], ["Si", 0.0, 0.75, 0.1707], ["Si", 0.25, 0.5, 0.1707], ["Si", 0.5, 0.25, 0.1707], ["Si", 0.75, 0.0, 0.1707], ["Si", 0.5, 0.75, 0.1707], ["Si", 0.75, 0.5, 0.1707], ["Si", 0.125, 0.125, 0.128], ["Si", 0.375, 0.375, 0.128], ["Si", 0.125, 0.625, 0.128], ["Si", 0.375, 0.875, 0.128], ["Si", 0.625, 0.125, 0.128], ["Si", 0.875, 0.375, 0.128], ["Si", 0.625, 0.625, 0.128], ["Si", 0.875, 0.875, 0.128], ["Si", 0.9957, 0.0004, 0.0868], ["Si", 0.2558, 0.2442, 0.0849], ["Si", 0.0034, 0.4924, 0.0848], ["Si", 0.2562, 0.7457, 0.0846], ["Si", 0.4997, 0.9966, 0.0836], ["Si", 0.7453, 0.2582, 0.0851], ["Si", 0.5062, 0.4957, 0.0834], ["Si", 0.7519, 0.7518, 0.0858], ["Si", 0.1323, 0.3655, 0.0424], ["Si", 0.3747, 0.1195, 0.039], ["Si", 0.1055, 0.8568, 0.048], ["Si", 0.3801, 0.6174, 0.0412], ["Si", 0.6348, 0.3812, 0.0354], ["Si", 0.8651, 0.1232, 0.0471], ["Si", 0.6335, 0.8774, 0.0416], ["Si", 0.8738, 0.6217, 0.045], ["Si", 0.0168, 0.2133, 0.0086], ["Si", 0.238, 0.0424, 0.9848], ["Si", 0.0234, 0.711, 0.0029], ["Si", 0.2377, 0.5059, 0.9987], ["Si", 0.5231, 0.2268, 0.9999], ["Si", 0.7341, 0.0273, 0.9989], ["Si", 0.5246, 0.7328, 0.0035], ["Si", 0.7419, 0.544, 0.9925], ["O", 0.6231, 0.3013, 0.9049], ["O", 0.8898, 0.5191, 0.6604], ["O", 0.7615, 0.3054, 0.6226], ["O", 0.3837, 0.3256, 0.4578], ["O", 0.0711, 0.635, 0.7097], ["O", 0.4115, 0.8532, 0.5123], ["Si", 0.0086, 0.7099, 0.7493], ["Si", 0.4086, 0.363, 0.5907], ["Si", 0.5413, 0.1376, 0.7553], ["O", 0.6256, 0.6353, 0.9855], ["O", 0.1468, 0.792, 0.8576], ["O", 0.2268, 0.9625, 0.7134], ["O", 0.0009, 0.7006, 0.5778], ["Si", 0.6853, 0.0151, 0.7871], ["O", 0.3508, 0.6367, 0.8633], ["O", 0.8583, 0.3526, 0.8948], ["O", 0.0811, 0.4927, 0.5532], ["Si", 0.1276, 0.0906, 0.902], ["O", 0.626, 0.1239, 0.9861], ["Ge", 0.1957, 0.1791, 0.6283], ["O", 0.1941, 0.0293, 0.861], ["O", 0.7648, 0.6766, 0.8307], ["Si", 0.7888, 0.8191, 0.8401], ["O", 0.5315, 0.2761, 0.5985], ["O", 0.9826, 0.7164, 0.9536], ["Si", 0.3024, 0.3487, 0.8457], ["O", 0.401, 0.7282, 0.6343], ["O", 0.5661, 0.2842, 0.7486], ["O", 0.0797, 0.2753, 0.7483], ["O", 0.013, 0.0768, 0.7081], ["O", 0.6186, 0.8419, 0.6418], ["O", 0.1226, 0.0597, 0.7806], ["O", 0.536, 0.6607, 0.8132], ["O", 0.1034, 0.0878, 0.0024], ["O", 0.0388, 0.8552, 0.7475], ["O", 0.8194, 0.0735, 0.7944], ["Si", 0.4867, 0.8172, 0.663], ["O", 0.6466, 0.0396, 0.7378], ["Si", 0.9375, 0.642, 0.6841], ["O", 0.2815, 0.673, 0.9351], ["O", 0.3093, 0.5787, 0.6889], ["O", 0.4075, 0.1012, 0.7397], ["Si", 0.2645, 0.8141, 0.5231], ["O", 0.195, 0.4173, 0.485], ["Si", 0.3168, 0.5441, 0.9065], ["O", 0.5952, 0.911, 0.5634], ["Si", 0.0642, 0.4308, 0.5084], ["O", 0.5049, 0.7467, 0.7089], ["O", 0.9816, 0.2191, 0.8226], ["O", 0.8128, 0.5509, 0.9465], ["Si", 0.3922, 0.6981, 0.8205], ["O", 0.2695, 0.9184, 0.5674], ["O", 0.6741, 0.0727, 0.6187], ["O", 0.6671, 0.6646, 0.4341], ["O", 0.8444, 0.8636, 0.4406], ["O", 0.1894, 0.5941, 0.6198], ["Si", 0.5403, 0.9199, 0.5169], ["O", 0.0924, 0.2747, 0.663], ["O", 0.8598, 0.3652, 0.4358], ["Si", 0.099, 0.2024, 0.7924], ["Si", 0.463, 0.3957, 0.495], ["O", 0.7921, 0.8671, 0.8889], ["Si", 0.128, 0.6216, 0.5741], ["O", 0.4671, 0.8059, 0.9635], ["O", 0.9749, 0.061, 0.4722], ["O", 0.2668, 0.4612, 0.9522], ["Si", 0.8473, 0.1677, 0.832], ["O", 0.0777, 0.2325, 0.8983], ["O", 0.9387, 0.7585, 0.6527], ["Si", 0.6146, 0.4251, 0.7404], ["Si", 0.2576, 0.8921, 0.8587], ["O", 0.2816, 0.2969, 0.5998], ["Si", 0.8625, 0.9874, 0.9088], ["Si", 0.0974, 0.9867, 0.7368], ["Si", 0.6418, 0.1799, 0.5052], ["O", 0.3747, 0.9017, 0.4298], ["O", 0.2117, 0.2606, 0.8185], ["O", 0.3287, 0.6607, 0.7745], ["Ge", 0.4042, 0.6367, 0.7273], ["O", 0.0377, 0.9278, 0.5971], ["O", 0.5435, 0.0669, 0.5034], ["Si", 0.0619, 0.157, 0.4983], ["O", 0.1806, 0.1816, 0.4676], ["Si", 0.3299, 0.8092, 0.944], ["Si", 0.9457, 0.5949, 0.9254], ["Si", 0.9459, 0.8137, 0.6055], ["Si", 0.6772, 0.9267, 0.605], ["Si", 0.984, 0.3302, 0.9206], ["O", 0.8308, 0.0999, 0.8773], ["O", 0.1236, 0.8803, 0.515], ["O", 0.7117, 0.1875, 0.5499], ["O", 0.4286, 0.9498, 0.6722], ["Si", 0.02, 0.2275, 0.7033], ["O", 0.4798, 0.4925, 0.737], ["O", 0.9313, 0.8401, 0.8277], ["O", 0.6382, 0.8546, 0.4846], ["O", 0.4075, 0.4066, 0.5411], ["O", 0.8064, 0.9936, 0.9559], ["O", 0.1327, 0.6127, 0.0029], ["O", 0.4154, 0.4898, 0.6186], ["O", 0.254, 0.7387, 0.4744], ["O", 0.6683, 0.4868, 0.8588], ["Ge", 0.3432, 0.3701, 0.7546], ["O", 0.239, 0.6844, 0.5489], ["O", 0.6791, 0.4327, 0.6957], ["O", 0.097, 0.1019, 0.5433], ["O", 0.2345, 0.0982, 0.9379], ["O", 0.029, 0.4708, 0.9297], ["O", 0.6878, 0.8858, 0.8107], ["O", 0.3341, 0.8882, 0.9021], ["O", 0.3114, 0.1634, 0.6706], ["O", 0.8794, 0.281, 0.7024], ["O", 0.5844, 0.3134, 0.4977], ["O", 0.9542, 0.2643, 0.9654], ["O", 0.2345, 0.4504, 0.8743], ["Si", 0.1309, 0.9627, 0.5587], ["O", 0.8108, 0.8683, 0.5946], ["O", 0.003, 0.293, 0.508], ["Si", 0.667, 0.2113, 0.5986], ["O", 0.4565, 0.4811, 0.9112], ["O", 0.7457, 0.2757, 0.831], ["Si", 0.7235, 0.3565, 0.873], ["O", 0.2462, 0.8907, 0.9786], ["O", 0.3561, 0.8468, 0.8233], ["O", 0.3923, 0.2705, 0.8769], ["O", 0.3857, 0.4071, 0.8076], ["O", 0.5045, 0.5276, 0.4754], ["O", 0.4521, 0.2741, 0.9584], ["Si", 0.3283, 0.597, 0.6381], ["Ge", 0.8082, 0.3816, 0.668], ["O", 0.7315, 0.1681, 0.4642], ["O", 0.9647, 0.6417, 0.8774], ["O", 0.8694, 0.6842, 0.7292], ["Si", 0.4789, 0.334, 0.9126], ["O", 0.5699, 0.1004, 0.8043], ["O", 0.0406, 0.6558, 0.7959], ["Si", 0.6586, 0.5792, 0.8195], ["Si", 0.3418, 0.0444, 0.6972], ["Si", 0.0243, 0.7283, 0.8404], ["O", 0.9869, 0.5213, 0.4766], ["O", 0.685, 0.4957, 0.7777], ["O", 0.0125, 0.9975, 0.9138]]}, "definitions": "The barrier for holes is the channel's valence edge less the insulator's, and that for electrons is the insulator's conduction edge less the channel's. By our own rule, the glass's valence edge passes over one filled level for every 20 anions, which in oxides usually puts it 0.2 to 0.7 eV under the highest, and with nitrogen can put it further. Its conduction edge passes over up to as many empty levels that are spread over fewer than ten atoms.", "notes_on_the_results": {"why_null": "Most of this design's stacks have no gap, so charge can cross their interfaces and pin the line-up. The mean barriers are left null, as are those of each stack with no gap."}, "run_times": ["r²SCAN and HSE06 on the channel's crystal in our DFT code (8 atoms): 26 s on 16 vCPUs (Intel Xeon).", "melt, quench and vibrations of the glass with PET-MAD, 6 runs (117 atoms): 914 to 1,904 s each on 4 vCPUs (AMD EPYC, Intel Xeon).", "r²SCAN relaxation of the glass in our DFT code, 6 runs (117 atoms): 102 to 720 s each on 16 vCPUs (AMD EPYC, Intel Xeon).", "levels of the glass in our DFT code, once with HSE06 and twice with dielectric-dependent PBE0, 6 runs (117 atoms): 226 to 558 s each on 16 vCPUs (AMD EPYC, Intel Xeon).", "melt and quench of the insulator on the channel with PET-MAD, 10 runs (230 atoms): 551 to 1,317 s each on 16 vCPUs (AMD EPYC, Intel Xeon).", "r²SCAN relaxation of the stack in our DFT code, 10 runs (230 atoms): 90 to 195 s each on 16 vCPUs (AMD EPYC, Intel Xeon)."]}